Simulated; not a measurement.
{"formula": "SrAgGaGe2", "space_group": "I-4m2", "property": "electron–phonon coupling and superconductivity", "method": {"name": "An attempt at harmonic phonons and their coupling to the electrons by linear response in r²SCAN, without spin–orbit coupling", "program": "dft", "known_error": "In our tests, several metals that have been made had an imaginary phonon in PBEsol, and of the 48 that didn't, three had one in r²SCAN."}, "structure": {"cell": {"a": 4.511, "c": 10.633}, "sites": [["Sr", "2a", 0, 0, 0], ["Ag", "2c", 0, 0.5, 0.25], ["Ga", "2d", 0, 0.5, 0.75], ["Ge", "4e", 0, 0, 0.3831]], "relaxed_in": "r²SCAN", "starting_structure": "a calculated one from the Alexandria database"}, "values": {"electron_phonon_coupling_lambda": null, "superconducting_temperature_K": null}, "ground_state": {"method": "r²SCAN", "program": "dft", "energy_above_hull_meV_per_atom": 46, "magnetic_order": "none"}, "notes_on_the_results": {"notes": ["No value is given. In r²SCAN it has an imaginary harmonic phonon, of 6.3i meV at Γ. The crystal may distort, or be held by its atoms' own motion, or the functional may be wrong. Over the two modes of that frequency, Ge has 55% of the atoms' mean square displacement, Ga 23% and Ag 22%. That displacement is 100% in the plane of a and b. Of the mean square motion between Ge and its nearest neighbours (Ga, Ag and Ge), 1% is along the bonds and the rest across them."]}, "run_times": {"this_property": ["r²SCAN single point, 2 runs (5 atoms): 5 s (75 k-points) and 20 s (864 k-points) on 4 vCPUs (Intel Xeon).", "r²SCAN relaxation (5 atoms, 400 k-points, 3 steps): 11 s on 4 vCPUs (Intel Xeon).", "r²SCAN DFPT electron–phonon coupling with its ground state, Boltzmann resistivity and Eliashberg equations, stopped early after an imaginary phonon (5 atoms, 432 k-points, 16-point q-mesh): 2.1 min on 60 vCPUs (Intel Xeon).", "Together these used 2.1 vCPU-hours."]}}